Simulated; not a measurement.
{"material": "amorphous As₃₅Ge₂₃In₁₀Se₃₂", "nominal_atomic_percent": {"As": 35.0, "Ge": 23.0, "In": 10.0, "Se": 32.0}, "how_its_cells_were_made": "A learned potential (a NEP) cooled 6 melts of about 100 atoms (starting temperature 1200 K) at 0.7 K/ps, under 0.3 GPa, and another, PET-MAD, annealed them. VASP, in r²SCAN+rVV10 without spin, then relaxed each glass's atoms and volume at 0 K. The melts were cooled under a load, which was chosen to bring six trial glasses near their measured densities. So fast a quench leaves more disorder than a real glass has, and the composition may really crystallise or unmix.", "cells": 6, "density": {"method": "The volume that VASP's r²SCAN+rVV10 gave after the learned potential's quench.", "known_error": "It was about 4% under the measured density in 32 chalcogenide glasses and films.", "g_per_cm3": 4.97}, "thermal_conductivity": {"method": "Calculated by the harmonic theory of Allen and Feldman, in r²SCAN+rVV10 without spin, by our plane-wave PAW DFT code. That relaxed each cell's atoms again at its volume, to 0.003 eV/Å, and found its force constants by perturbation theory, at 300 eV and Γ. They were interpolated to 4×4×4 wavevectors, with the long-ranged forces of the Born charges. A mode's diffusivity sums its couplings to the others by the heat flux, and we gave that sum's delta function a Gaussian's standard deviation of 0.42 to 0.46 meV, which is four spacings of the lower half of the modes. The modes have Bose–Einstein statistics, and the structure is frozen at every temperature. Anharmonicity, the long free paths of sound waves, any electrons' heat and a film's interfaces are left out.", "known_error": "It usually reads low, and it failed its check on changes. For about 35 chalcogenide glasses and films at room temperature, it gave a median of about 0.75 of the measured value, and 0.6 to 1.15 for eight in ten. Most bulk selenides read about 0.7, as did Ge₂Sb₂Te₅, the best-measured film, while one laboratory's films and two Te-rich glasses mostly read high. It followed the changes among bulk Ge–Ga–Se glasses, but among like tellurides it did worse than assuming none. Other temperatures are unchecked, and many such glasses soften or crystallise below 600 K.", "numerical_tests": "In tests on about ten chalcogenide cells, another k-point moved the value at 300 K by up to 4%, and the recommended 500 eV by about 1% at most. Leaving out the Born charges' forces lowered it by 2 to 6%. VASP's force constants, with our own sum, gave 7% more in one cell. Twice the atoms moved GeSe₂'s by −1 ± 3%.", "at_300_k_w_per_m_k": 0.186, "its_standard_error_over_the_cells": 0.004, "by_cell_at_300_k_w_per_m_k": {"1": 0.187, "2": 0.183, "3": 0.194, "4": 0.178, "5": 0.201, "6": 0.172}, "thermal_diffusivity_at_300_k_mm2_per_s": 0.126, "by_temperature_w_per_m_k": {"100 K": 0.165, "150 K": 0.177, "200 K": 0.182, "250 K": 0.184, "300 K": 0.186, "400 K": 0.187, "500 K": 0.188, "600 K": 0.188}}, "minimum_thermal_conductivity": {"method": "Cahill and Pohl's formula, for comparison, with the speeds of sound from Voigt's averages of VASP's r²SCAN+rVV10 elastic constants. For those a learned potential proposed how the ions follow a strain.", "known_error": "It reads high. For about 35 chalcogenides, the value at 300 K was a median 1.3 times the measured one, and 1.1 to 2.1 for eight in ten. Such cells' Young's moduli average about 14% under the measured ones, so the speeds are probably a little low.", "longitudinal_and_transverse_speeds_km_per_s": [2.86, 1.54], "at_300_k_w_per_m_k": 0.36, "at_high_temperature_w_per_m_k": 0.37}, "thermodynamics": {"method": "Our harmonic sums over the same r²SCAN+rVV10 modes of our DFT code, at constant volume.", "known_error": "They weren't checked against measurements. They leave out anharmonicity, expansion, the glass transition and the configurational entropy.", "heat_capacity_j_per_g_k": {"100 K": 0.216, "150 K": 0.26, "200 K": 0.28, "250 K": 0.291, "300 K": 0.297, "400 K": 0.304, "500 K": 0.307, "600 K": 0.309}, "vibrational_entropy_at_300_k_j_per_k_and_mole_of_atoms": 39.4, "zero_point_energy_mev_per_atom": 27.1}, "vibrations": {"method": "Our sums over the same harmonic r²SCAN+rVV10 modes and Allen–Feldman diffusivities of our DFT code, with the cells pooled. A participation ratio is 1 where all atoms share a mode's energy equally.", "known_error": "They weren't checked against measurements. In four cells of various glasses, VASP's wavenumbers agreed within about 5 cm⁻¹ (root mean square). So small a cell describes the lowest band poorly, and overstates a localised mode's participation ratio.", "columns": ["per cent of the modes", "their mean diffusivity in mm²/s", "per cent of the conductivity at 300 K", "their mean participation ratio at Γ", "per cent of the infrared intensity at Γ, by the Born charges of every cell"], "by_wavenumber_per_cm": {"0 to 20": [1.1, 0.755, 7.1, 0.32, 0.4], "20 to 40": [6.3, 0.351, 18.6, 0.4, 1.6], "40 to 60": [9.7, 0.26, 21.0, 0.44, 3.1], "60 to 80": [10.4, 0.203, 17.6, 0.47, 3.9], "80 to 100": [9.5, 0.152, 11.9, 0.47, 4.6], "100 to 120": [7.9, 0.114, 7.4, 0.42, 4.7], "120 to 140": [6.2, 0.076, 3.9, 0.3, 5.7], "140 to 160": [4.7, 0.044, 1.7, 0.19, 8.9], "160 to 180": [6.5, 0.051, 2.6, 0.22, 13.2], "180 to 200": [6.3, 0.044, 2.1, 0.2, 11.1], "200 to 220": [7.0, 0.035, 1.9, 0.19, 11.1], "220 to 240": [8.4, 0.028, 1.8, 0.17, 10.8], "240 to 260": [8.3, 0.027, 1.7, 0.15, 10.1], "260 to 280": [5.1, 0.02, 0.7, 0.11, 6.4], "280 to 300": [2.3, 0.01, 0.2, 0.05, 4.1], "300 to 320": [0.2, 0.004, 0.0, 0.04, 0.3]}}, "dielectric_response": {"method": "Perturbation theory in r²SCAN+rVV10 by our DFT code, on one shifted k-point, with the ions' part from the harmonic modes at Γ. One soft mode can dominate that part in a cell, so these are medians over every cell.", "known_error": "These weren't checked against measurements, and defect levels in a quenched cell's gap can inflate them. In 99 chalcogenide cells the electronic constant was a median 6% above that of a method in VASP, and the static one 9%. In every cell, the program warned that the k-points may be too few for this response.", "electronic_dielectric_constant": 13.4, "static_dielectric_constant": 20.6, "mean_born_charges_e": {"As": -0.21, "Ge": 1.95, "In": 3.03, "Se": -2.11}}, "run_times": ["r²SCAN+rVV10 relaxation, perturbation theory with a field and Allen–Feldman sums in our DFT code, 6 runs (97 to 103 atoms): 816 to 1,088 s each on 16 vCPUs (AMD EPYC)."]}